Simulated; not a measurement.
{"formula": "Sr6AlRu2O12", "space_group": "C2/m", "property": "lattice thermal conductivity", "of": {"temperature_K": 300}, "method": {"name": "the phonons' Boltzmann equation with three-phonon, four-phonon and isotope scattering but none by electrons or spins, and wave-like tunnelling between branches, on forces from r²SCAN", "program": "The DFT code, phono3py 4.13 and FourPhonon 1.3, with our own scripts for the force constants", "known_error": "Our test against measurement left out runs that failed such a check."}, "notes": ["The crystal is taken as perfectly ordered, and any mixing of its elements on one kind of site, as in a solid solution, would usually lower the conductivity, and greatly if their masses differ widely.", "The forces are those of the antiferromagnetic state that was calculated, at 0 K. Heat that the spins carry is left out, and so is their scattering of phonons. That scattering would lower the lattice's part, above all where the spins are disordered. In r²SCAN the crystal has no gap, or one of under 0.1 eV. Heat that electrons carry, which is most of a good metal's, is left out, and so is their scattering of phonons. In our test, InAs, InSb and black phosphorus, whose calculated gaps are under 0.1 eV, came within 13% of their measured conductivities. Cu, TiC and θ-TaN came within 15% of the lattice's part in published calculations that have that scattering, but W was 4 times as high. Al was about 2 to 3.5 times as high as published even without it. TiN, HfN, TaC and NbC, which were checked for their high values, were 4 to 9 times as high as published lattice parts.", "This cell is nearly made up of copies of a smaller one, whose branches it folds together, so tunnelling's share isn't settled. In our test, on structures that a learned potential relaxed and with its forces, practically pure MgO, Si and AlN in cells of 16 to 64 atoms got 11 to 25% less conductivity than in their own cells, and up to 22% of it counted as tunnelling, against under 1%.", "An element's sites are numbered in the order in which the structure lists them.", "The supercells' electrons are smeared by 0.2 eV, which weakens any anomaly that comes from the Fermi surface.", "Wavevectors q are in the reciprocal axes of the conventional cell.", "The remaining notes are on the crystal's structure and ground state.", "Without a U, r²SCAN can turn an insulating oxide or halide with moments into a metal.", "r²SCAN can give a metal moments that are too large, or that the real one lacks, and can choose the wrong order."], "caution": "Some of these results are doubtful; see the notes after them.", "structure": {"cell": {"a": 16.469, "b": 5.469, "c": 6.824, "beta": 113.68}, "sites": [["Sr", "4i", 0.1144, 0, 0.7065], ["Sr", "4i", 0.2106, 0, 0.2863], ["Sr", "4i", 0.4521, 0, 0.7139], ["Al", "2a", 0, 0, 0], ["Ru", "4i", 0.3353, 0, 0.0003], ["O", "4e", 0.25, 0.25, 0], ["O", "4i", 0.0519, 0, 0.3106], ["O", "4i", 0.2807, 0, 0.681], ["O", "4i", 0.3868, 0, 0.3183], ["O", "8j", 0.0816, 0.2475, -0.0004]], "relaxed_in": "r²SCAN", "starting_structure": "a guess, made by putting other elements into another crystal's structure, and relaxing or resizing it with learned potentials"}, "values": {"conductivity_W_per_m_K": null}, "ground_state": {"method": "r²SCAN", "program": "dft", "energy_above_hull_meV_per_atom": 1, "magnetic_order": "antiferromagnetic", "kind_of_order_is_decided_in_this_method": false}, "notes_on_the_results": {"notes": ["The conductivity isn't settled, since the fitted force constants miss the cubic forces by 25.3%, where the limit is 25%. That is a failure of the fit, which in a magnet or a metal can come of the electrons changing their state as the atoms move.", "The solution itself came to 4.78 W/(m K), as a mean over directions. That and the figures below may be far off, and count as no values. The force constants were fitted to the forces in 36 randomly displaced supercells, without the long-range forces of Born charges, which need a gap.", "By direction, the solution came to 4.44 W/(m K) along a, 5.10 along b and 4.79 along c.", "The heat capacity is 2.54 MJ/(m³ K). In displacements as large as classical thermal motion's, the cubic forces are 15% of the harmonic ones. The strongest bonds set that figure, which says little of a loosely held atom. Over all the modes, most of which carry little heat, the phonons' widths are on average 2.4% of their frequencies. Four-phonon collisions make 7% of the scattering of those that carry the heat.", "Half of the heat is carried by phonons below 67 cm⁻¹, and nine tenths below 184, in a spectrum that reaches 777 and whose widest gap runs from 696 to 757. Half is carried by free paths of over 42 nm, in modes that hold 0.58% of the heat capacity. Half is carried by phonons that are faster than 3.3 km/s, and half by those that live longer than 11 ps. These medians follow whichever modes still carry the heat, so more scattering can raise them.", "By frequency, in steps of 50 cm⁻¹ from zero, the shares of the heat are 29, 49, 9, 4, 2, 1 and 1%, with 4% above 350. By branch, counted from the lowest at each wavevector, the first 6 carry 25, 27, 25, 4, 1 and 0%, and the other 57 together 18%.", "These are the 8 modes with the largest shares of the heat on this mesh of 294 wavevectors, each with its number of equivalent wavevectors, its frequency, speed and lifetime, and their joint share: branch 3 at q = (0, 1/7, 1/7), ×4, 72 cm⁻¹, 5.7 km/s, 15 ps, 3.7%; branch 3 at q = (1/3, 0, −1/7), ×2, 51 cm⁻¹, 6.0 km/s, 24 ps, 3.4%; branch 2 at q = (0, 0, 1/7), ×2, 27 cm⁻¹, 3.4 km/s, 69 ps, 3.0%; branch 3 at q = (1/3, 0, 0), ×2, 46 cm⁻¹, 6.0 km/s, 23 ps, 3.0%; branch 3 at q = (0, 0, 1/7), ×2, 51 cm⁻¹, 6.5 km/s, 17 ps, 2.8%; branch 3 at q = (1/3, 1/7, −1/7), ×4, 74 cm⁻¹, 5.5 km/s, 12 ps, 2.6%; branch 3 at q = (1/3, 1/7, 0), ×4, 70 cm⁻¹, 5.4 km/s, 11 ps, 2.4%; branch 3 at q = (0, 1/7, 0), ×2, 55 cm⁻¹, 5.8 km/s, 14 ps, 2.3%. The modes nearest Γ also stand for the longer waves that the mesh misses, so their shares, and those of the lowest frequencies, depend on the mesh.", "It would be 7% higher without four-phonon scattering, the same with one isotope of each element, and the same by relaxation times, which treat every collision as resisting the flow. Tunnelling between modes gives 9% of it, or 0.45 W/(m K), which is left out of the shares of the heat above. Our own correction for the longest sound waves, which phono3py's mesh samples poorly, gives 16% of the conductivity. In grains of 100 nm, whose walls scatter every phonon, it is 3.33 W/(m K), or 70% as much. That includes 0.45 W/(m K) of tunnelling, which was calculated again with the walls' scattering added to the modes' widths. Of the heat in those grains, tunnelling aside, half is carried below 75 cm⁻¹ and nine tenths below 233, and the lowest three branches carry 66%. With tunnelling, the conductivity within such a grain is 3.14 W/(m K) along a, 3.77 along b and 3.14 along c. Tunnelling isn't calculated again for the mean values without four-phonon scattering and with one isotope of each element, but is held at 0.45 W/(m K).", "By the fitted force constants, the lowest optical mode at Γ is 100 cm⁻¹, with 62% of its kinetic energy on Sr (33% on Sr2 and 26% on Sr1) and 32% on O; and the lowest mode of the waves that double the cell, at the zone-boundary point q = (1, 0, 0), is 69 cm⁻¹, moving the atoms mostly along c, with 55% of its kinetic energy on Sr (36% on Sr2 and 10% on Sr1), 25% on Ru and 20% on O. A mode can be low because its atoms are heavy, so these shares needn't show which atom is held most loosely.", "A separate calculation of its harmonic spectrum, by frozen waves, found no imaginary mode at its own wavevectors.", "The remaining notes are on the crystal's structure and ground state.", "The magnetic order is undecided, since the lowest states are too close to rank with confidence.", "The ground state leaves out spin–orbit coupling, which is strong on Ru, and can change or remove the moments, and with them the order and any gap."]}, "run_times": {"this_property": ["Drawing of randomly displaced supercells: 3 s on 4 vCPUs (Intel Xeon).", "r²SCAN single point, 40 runs (spin-polarised): from 82 s (126 atoms, 12 k-points) to 13 min (210 atoms, 18 k-points) on 16 vCPUs (AMD EPYC), summing to 3.8 h.", "phono3py and FourPhonon, phonon Boltzmann transport with three-phonon scattering and randomly sampled four-phonon processes, after a fit of force constants to given forces (21 atoms, 294 three-phonon q-points): 7.3 min on 16 vCPUs (AMD EPYC).", "Together these used 63 vCPU-hours."]}}